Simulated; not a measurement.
{"formula": "LiMn3(PO4)3", "space_group": "C2/c", "property": "orbital make-up of the electronic states", "method": {"name": "r²SCAN+U (U = 1.7 eV on Mn), with Löwdin's projections of the states", "program": "our DFT code", "known_error": "In our tests on eleven compounds of Cr to Ni, VASP's U, which acts on other orbitals than our DFT code's, gave the d states 1 to 9 points more of the valence edge, in one made the lowest empty state another band's, and moved the d states' centre up by up to 0.4 eV and the anion's p down by up to 0.6 in the five where those were compared, while another choice of orbitals often changes a share by 10 to 60% of itself."}, "notes": ["Our DFT code projects the states on free atoms' orbitals, made orthogonal by Löwdin's method, and our own script averages over energy, so counts and shares are approximate.", "A shell's centre is the mean energy of the middle 80% of its filled states, over all its element's atoms, and its marks are the means around their 10% and 90% points. Its count includes its share of the bonds, so a formally empty shell has one too.", "What a shell has below the lowest energy that is counted, as in the 2s bands of N, O and F, is left out, so its count can be short.", "Energies are from the valence-band top, and states are counted down to −12 eV. A shell may have gaps between its marks, so its centre is a mean and needn't be a level. Weight in a distant band can pull a mark far out, and the centre too.", "The U lowers the filled states of the shell that it acts on and raises the empty ones, so these figures depend on its size.", "The shares of the highest filled and the lowest empty state are means over any states that are degenerate with them. Those within 0.3 eV can differ, since a flatter band nearby can outweigh that state.", "The rest of the states lies in shells that aren't named, such as most elements' outer s, or in no orbital, as between the atoms. Most metals' empty p shells aren't projected on, so their neighbours' counts and shares take in part of that weight.", "The remaining notes are on the crystal's structure and ground state.", "In our tests on oxides of divalent Mn or Ni, the gap in r²SCAN with a U was mostly too narrow, by up to 1.8 eV.", "r²SCAN+U can choose the wrong magnetic order, or give one to a crystal that really has none."], "caution": "The crystal's structure or ground state is in some doubt; see the notes after the results.", "values": {"filled_shells": {"Mn 3d": {"electrons_per_atom": 5.0, "centre_eV": -3.41, "lower_mark_eV": -6.4, "upper_mark_eV": -0.9}, "P 3p": {"electrons_per_atom": 1.0, "centre_eV": -6.28, "lower_mark_eV": -7.6, "upper_mark_eV": -3.4}, "O 2p": {"electrons_per_atom": 5.1, "centre_eV": -4.06, "lower_mark_eV": -7.6, "upper_mark_eV": -1.6}}, "shares_within_0.3_eV_of_the_valence_band_top_percent": {"Mn 3d": 50, "O 2p": 45, "P 3p": 1, "the rest": 4}, "shares_within_0.3_eV_of_the_conduction_band_bottom_percent": {"Mn 3d": 58, "O 2p": 32, "P 3p": 2, "the rest": 9}, "shares_of_the_highest_filled_state_percent": {"Mn 3d": 49, "O 2p": 47, "P 3p": 1, "the rest": 4}, "shares_of_the_lowest_empty_state_percent": {"Mn 3d": 60, "O 2p": 28, "P 3p": 2, "the rest": 10}, "other_spins_edge_below_the_valence_band_top_eV": 1.27, "other_spins_edge_above_the_conduction_band_bottom_eV": 2.35, "top_and_bottom_have_opposite_spins": false}, "structure": {"cell": {"a": 12.242, "b": 11.971, "c": 6.628, "beta": 117.39}, "sites": [["Li", "4a", 0, 0, 0], ["Mn", "4e", 0, 0.2441, 0.25], ["Mn", "8f", 0.2286, 0.3405, 0.152], ["P", "4e", 0, 0.7846, 0.25], ["P", "8f", 0.2457, 0.3928, 0.6376], ["O", "8f", 0.0523, 0.2877, 0.9663], ["O", "8f", 0.0942, 0.1345, 0.7308], ["O", "8f", 0.1179, 0.0992, 0.2973], ["O", "8f", 0.1698, 0.3362, 0.4063], ["O", "8f", 0.1906, 0.4927, 0.1372], ["O", "8f", 0.2296, 0.3173, 0.8166]], "relaxed_in": "r²SCAN+U (U = 1.7 eV on Mn)", "starting_structure": "a calculated one from the Materials Project"}, "ground_state": {"method": "r²SCAN+U", "program": "our DFT code", "energy_above_hull_meV_per_atom": 19, "magnetic_order": "ferromagnetic", "kind_of_order_is_decided_in_this_method": false}, "notes_on_the_results": {"notes": ["The remaining notes are on the crystal's structure and ground state.", "The magnetic order is undecided, since the lowest states are too close to rank with confidence.", "The gap depends on the order: in r²SCAN+U and on the same k-points, another state, with a net moment of 8.0 μB per formula unit, has a gap that is 0.07 eV wider.", "The electrons with a U may settle in several states, and this is the lowest that a search found in this cell."]}, "run_times": {"this_property": ["Our DFT code, r²SCAN+U single point with density of states (38 atoms, 80 k-points, 490-point k-mesh for the density of states, spin-polarised): 7.2 min on 16 vCPUs (Intel Xeon)."]}}